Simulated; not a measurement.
{"formula": "Ga3AlN4", "space_group": "P-43m", "property": "point defect", "of": {"defect": "N on Al's site"}, "method": {"name": "DD-RSH-CAM supercell at one k-point, with the atoms held where r²SCAN left them after a search in PBEsol, and corrected for its size", "program": "VASP 6.6.1, with our DFT code for the band gap and the permittivities, and pydefect 0.10.1 for the correction", "known_error": "This sort of defect wasn't checked systematically, but donors' levels deeper than 0.1 eV were 0.4 eV from measured ones on average, and anion vacancies' 0.2 eV."}, "notes": ["Only the nearest neighbours are listed, so longer bonds may be left out.", "The remaining notes are on the crystal's structure and ground state.", "The gap in r²SCAN is typically 20 to 30% too narrow, by our tests."], "caution": "Some of these results are doubtful; see the notes after them.", "values": {"host_band_gap_eV": 4.14, "stable_charges": null, "transition_levels": [{"charges": "+2/+1", "above_valence_band_eV": 1.43, "below_conduction_band_eV": 2.71}, {"charges": "+1/0", "above_valence_band_eV": 2.7, "below_conduction_band_eV": 1.44}, {"charges": "0/-1", "above_valence_band_eV": 2.82, "below_conduction_band_eV": 1.32}]}, "structure": {"cell": {"a": 4.466}, "sites": [["Ga", "3c", 0, 0.5, 0.5], ["Al", "1a", 0, 0, 0], ["N", "4e", 0.2447, 0.2447, 0.2447]], "relaxed_in": "r²SCAN", "starting_structure": "a calculated one from the Open Quantum Materials Database"}, "ground_state": {"method": "r²SCAN", "program": "our DFT code", "energy_above_hull_meV_per_atom": 12, "magnetic_order": "none"}, "notes_on_the_results": {"notes": ["Charges from +2 to −2 were calculated, in a supercell of 72 atoms whose images lie 10.0 Å apart. There, at one mean-value k-point, away from Γ, VASP relaxed 16 defect structures with PBEsol, and then, with r²SCAN, the best at each charge that the defect held. A relaxation stops, often at its first step in the second functional, once it is predicted to gain under 4 meV more in the first or 8 meV in the second, and that gain is counted. One that runs out of steps may have up to 50 meV left. The size correction (after Kumagai and Oba) uses a static permittivity of 9.4.", "VASP then ran DD-RSH-CAM on five of the defect's structures and on the perfect cell, with the atoms held. Those are the states that were stable in r²SCAN or might become so, and the hybrid hasn't tested any other charge. The valence-band top is the perfect cell's highest level, moved by r²SCAN's step from its k-point to the true top, and the gap of 4.1 eV is DD-RSH-CAM's by our DFT code. DD-RSH-CAM's share of exact exchange falls from 100% at short range to 20% at long range, which is the inverse of the crystal's electronic permittivity, and is half way between at 0.3 Å.", "The study in r²SCAN has these doubts. A separate search, for the crystal's doping limits, found this defect lower, with a formation energy at the valence-band top of 5.59 eV at a charge of +3. So which charges are stable isn't settled, nor is any level or energy that this undercuts. The hybrid ran only on its structures, so a level beside a charge of +3 isn't settled here either.", "As the Fermi level rises through the gap, the defect's charge seems to go from +2 to +1, then 0, then −1. (+2/+1) lies 1.43 eV above the valence-band top and 2.71 eV below the conduction-band bottom. (+1/0) lies 2.70 eV above the valence-band top and 1.44 eV below the conduction-band bottom. (0/−1) lies 2.82 eV above the valence-band top and 1.32 eV below the conduction-band bottom.", "Counting from the valence-band top, the study from r²SCAN's energies, in HSE06's gap of 3.6 eV, has (+2/+1) at 0.96 eV; (+1/0) at 2.30 eV; (0/−1) at 2.44 eV. That puts (+2/+1) 2.67 eV, (+1/0) 1.33 eV and (0/−1) 1.19 eV below HSE06's conduction-band bottom.", "At a charge of +2, it has 4 N at 1.56 Å, where Al had 4 N at 1.89 Å. At a charge of +1, with one unpaired electron and 83% of the atoms' spin on two N, it has 3 N at 1.49 Å, where Al had 4 N at 1.89 Å (of which 1 N is now 2.39 Å away), and lies 0.3 Å off the site. At a charge of 0, it has 3 N at 1.54 Å, where Al had 4 N at 1.89 Å (of which 1 N is now 2.95 Å away), and lies 0.9 Å off the site. At a charge of −1, with one unpaired electron and 70% of the atoms' spin on one N, it has 2 N at 1.48 Å, where Al had 4 N at 1.89 Å (of which 2 N are now 2.41 to 2.99 Å away), and lies 1.0 Å off the site.", "At a charge of −1, DD-RSH-CAM leaves a force of 0.9 eV/Å, net of any in the perfect cell, on an atom, so that state might gain up to some tenths of an eV by relaxing.", "The charge 0 is stable by only 0.06 eV, which is within this method's error, so it may not be stable at all.", "The remaining notes are on the crystal's structure and ground state.", "Another structure of this formula, one from the Materials Project in space group Pm, lies 8 meV per atom below the crystal."]}, "run_times": {"this_property": ["Our DFT code, r²SCAN DFPT permittivity and Born charges with their ground state (8 atoms, 256 k-points, further k-points of its own for the field's response): 15 s on 4 vCPUs (AMD EPYC).", "Our DFT code, RPA@r²SCAN dielectric matrix at one q-point with its ground state (8 atoms, 4 k-points, 799 empty bands, 150 eV screening cutoff): 7 s on 4 vCPUs (AMD EPYC).", "Our DFT code, DD-RSH-CAM single point (8 atoms, 5×5×5 k-mesh): 12 s on 16 vCPUs (AMD EPYC).", "Our DFT code, r²SCAN single point (8 atoms, 5×5×5 k-mesh): 5 s on 4 vCPUs (AMD EPYC).", "Our DFT code, HSE06 single point (8 atoms, 5×5×5 k-mesh): 6 s on 16 vCPUs (AMD EPYC).", "Our DFT code, r²SCAN single point with band energies (8 atoms, 256 k-points, bands at 4 k-points): 6 s on 4 vCPUs (AMD EPYC).", "Our DFT code, r²SCAN DFPT Γ-point phonons, permittivity and Born charges with their ground state (8 atoms, 256 k-points, further k-points of its own for the field's response): 11 s on 16 vCPUs (AMD EPYC).", "pydefect, finite-size charge corrections, 20 runs: 2 to 3 s each on 4 vCPUs (AMD EPYC), summing to 47 s.", "Its runs, timed or not, include those on the perfect crystal, and the semilocal search for the defect's structures."]}}